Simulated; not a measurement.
{"formula": "Mg2Au3Al", "space_group": "Cmmm", "property": "electric field gradients and quadrupole couplings", "method": {"name": "r²SCAN", "program": "dft", "known_error": "These runs use's own PAW data, which differ from the ground state's."}, "notes": ["The gradients are for atoms at rest. Vzz is the tensor's principal value of largest size. A coupling is the size of eQVzz/h, for the isotope's tabulated quadrupole moment Q (Stone, IAEA, INDC(NDS)-0833, 2021). A site's number counts its element's sites in the structure's order.", "Spin–orbit coupling is left out, which can move the gradients at and beside Au. In our tests it moved some heavy elements' by next to nothing, and Bi's in Bi₂Se₃ by over half."], "caution": "Some of these results are doubtful; see the notes after them.", "structure": {"cell": {"a": 4.556, "b": 13.851, "c": 3.234}, "sites": [["Mg", "4i", 0, 0.3277, 0], ["Au", "2c", 0.5, 0, 0.5], ["Au", "4j", 0, 0.1536, 0.5], ["Al", "2a", 0, 0, 0]], "relaxed_in": "r²SCAN", "starting_structure": "a calculated one from the Alexandria database"}, "values": {"sites": {"Mg": {"Vzz_1e21_V_per_m2": 0.33, "asymmetry": 0.08, "isotope": "25Mg", "quadrupole_coupling_size_MHz": 1.59, "highest_NQR_line_MHz": 0.476}, "Au1": {"Vzz_1e21_V_per_m2": 5.0, "asymmetry": 0.83, "Vzz_axis": "along c", "isotope": "197Au", "quadrupole_coupling_size_MHz": 66.1, "highest_NQR_line_MHz": 36.6}, "Au2": {"Vzz_1e21_V_per_m2": 2.29, "asymmetry": 0.42, "Vzz_axis": "along a", "isotope": "197Au", "quadrupole_coupling_size_MHz": 30.3, "highest_NQR_line_MHz": 15.6}, "Al": {"Vzz_1e21_V_per_m2": -0.69, "asymmetry": 0.21, "isotope": "27Al", "quadrupole_coupling_size_MHz": 2.46, "highest_NQR_line_MHz": 0.732}}}, "ground_state": {"method": "r²SCAN", "program": "dft", "energy_above_hull_meV_per_atom": 26, "magnetic_order": "none"}, "notes_on_the_results": {"notes": ["At Au2, a coarser mesh of k-points changes the gradient by 10%.", "By Löwdin's projections in the DFT code, Au1's d orbitals hold 9.71 electrons, and dxy + dx²−y² − (dxz + dyz)/2 − dz² is 0.00, with z along the axis of Vzz; Au2's d orbitals hold 9.76 electrons, and dxy + dx²−y² − (dxz + dyz)/2 − dz² is −0.04, with z along the axis of Vzz. These counts move charge from anions to cations, so they compare only between sites with like neighbours, and to about 0.03 electron. A positive imbalance makes Vzz more positive, but uneven p orbitals, which aren't counted, often outweigh it.", "The gradient at Au1 and Au2 is less sure than the known error says. Those of linear gold(I) were 11 to 38% too small, and those of square-planar gold(III) up to 1.9 mm/s off, most of all where the measured one is near zero.", "At Mg and Al, a coarser mesh of k-points may change the gradient by up to a quarter, or by 0.04 × 10²¹ V/m² where it is small.", "Where the asymmetry is near 1, Vzz's sign and axis say little."]}, "run_times": {"this_property": ["r²SCAN single point with electric field gradients (6 atoms, 3,900 k-points): 2.8 min on 4 vCPUs (Intel Xeon).", "r²SCAN single point with electric field gradients on a coarser k-mesh as a check (6 atoms, 1,800 k-points): 41 s on 4 vCPUs (Intel Xeon).", "r²SCAN single point (6 atoms, 864 k-points): 16 s on 4 vCPUs (AMD EPYC).", "Together these used 15 vCPU-minutes."]}}